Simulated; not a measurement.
{"material": "amorphous SiO₂/largely crystalline HfO₂ with an oxide layer of Sm, at 3.6×10¹⁴ cations/cm²", "family": "thinner and thicker dipole layers between amorphous silica and largely crystalline hafnia", "design": {"dopant": "Sm", "codopant": null, "share": 50, "cations": 4}, "added_cations_1e14_per_cm2": {"Sm": 3.63}, "method": "Learned potentials made this structure. NEP89 quenched the two films, and PET-MAD relaxed them, and then, with every mass set to 25 u, melted the middle of the stack at 5000 K, held it at 3200 K for 4.5 ps, cooled it to 1400 K in 9 ps and then to 100 K, and relaxed it. r²SCAN in our DFT code at 500 eV (PAW, Γ point, dipole correction) then relaxed it for up to 12 steps, towards 0.12 eV/Å. Atoms tagged 0 stayed where the potentials put them, and those tagged 2 moved as one body. The undoped stacks' and crystalline oxides' values were calculated beforehand in our DFT code, with the same PAW files. A threshold shift is the vacuum step of a blank, which is the same stack with a layer of HfO₂, less this stack's. The learned potential is poor for open 4f shells, so it melted Y in place of Sm, and only the DFT relaxation tells the two apart. There Sm is trivalent, with its 4f electrons held in the core, so their levels are left out of the gap. The blank's layer has as many cations as this one. What HSE06 adds to the blank is taken from a blank with eight. No cell was tested for whether bonds still join the silica to the hafnia.", "check_against_measurements": "At this dose the method failed its check. With La, Al and Y, mean shifts from the blank were 0.165 V off, where predicting no shift gives 0.166, though the three came out in the measured order. From the stack with no layer, which wasn't the check's zero, they were 0.05 V off. The measured values were interpolated or scaled from other doses, and the other elements and quantities are unchecked at this one. No measured shift was compared for Sm.", "limits": "There is no silicon channel, gate metal or fixed charge, and the layer was put at the interface by hand. The potentials have no explicit long-range electrostatics. PET-MAD's energies favour large dipoles more than r²SCAN's do, so it probably exaggerates differences between layers. The slab's free faces can set its gap. The melt's height is fixed by an assumed volume for each oxide, which the added thickness mostly repeats.", "note": "This is one small glass. Its step scatters from glass to glass by 0.6 to 1.2 V, depending on the layer, so only the mean of many is a prediction. A state's shares are as our DFT code divides it among the atoms, and another division would give other shares.", "caution": "Some of these results are doubtful; see the notes after them.", "zero_of_the_shifts": "The blank only adds HfO₂ to HfO₂, which should shift nothing, yet its vacuum step lies 0.21 ± 0.05 V from that of the stack with no layer, for an unknown cause. So the zero of these shifts is unsure by about that much, and those from the blank were mostly more negative than the measured ones.", "threshold_shift_of_all_cells_V": {"mean": -0.344, "standard_error": 0.074, "cells": 128, "mean_from_the_stack_with_no_layer": -0.13}, "r2SCAN": {"vacuum_step_hafnia_less_silica_eV": -1.049, "slab_gap_eV": 3.989, "highest_filled_state_shares": {"Si": 0.03, "O": 0.95, "Hf": 0.0, "Sm": 0.01}, "lowest_empty_state_shares": {"Si": 0.0, "O": 0.44, "Hf": 0.55, "Sm": 0.01}, "threshold_shift_V": -0.285, "largest_force_left_eV_per_angstrom": 0.116, "dopants": {"Sm": {"effective_coordination_number": 5.03, "oxygen_bond_angstrom": 2.297, "share_of_its_oxygens_on_Si": 0.77, "share_of_its_oxygens_on_Hf": 0.55}}, "Si_O_Si_bridges": 37, "oxygens_on_one_Si": 22, "O_O_bonds": 0}, "structure_from_the_learned_potentials": {"cell_angstrom": [10.5, 10.5, 28.0], "elements": "Si O O Si Si O O O O Si O O O Si O Si O Si O O O O Si O Si Si Si Si O O Si O O O Si Si Si Si O O O O Si O O O Si O O O O O O O O Si O O O O O O O O O Si O Si O Si O Si O O O Hf O O Hf O Hf Hf Hf O O Hf Hf O Hf O O O Hf O Hf O O O O O Hf Hf O O Hf O Hf O O O O O O Hf Hf O O Hf O O O O O Hf O Hf O O O Hf O Hf O O O Hf Hf O O Hf O O O O O Sm Sm O O Sm O Sm O O", "tags": "0111101011101010110111000111001100110100100001010011111111011110001000012122112121212112222112111121222122111121111221221211222222122112121121211111111111", "positions_angstrom": [[6.169, 8.598, 8.573], [5.735, 5.675, 12.791], [9.528, 3.124, 9.814], [9.15, 0.552, 11.707], [6.98, 4.636, 12.628], [3.147, 6.063, 6.814], [3.723, 4.866, 11.112], [7.966, 6.501, 6.07], [5.425, 8.354, 10.098], [8.474, 8.099, 12.415], [6.498, 3.199, 13.122], [3.481, 0.656, 8.234], [7.927, 4.948, 13.918], [1.668, 5.991, 7.504], [7.099, 8.439, 13.134], [1.436, 3.488, 6.205], [8.82, 4.351, 16.189], [0.603, 2.756, 12.453], [7.749, 8.847, 8.764], [1.232, 2.846, 13.93], [5.347, 1.003, 10.225], [1.518, 7.004, 11.625], [9.06, 3.06, 6.55], [9.16, 4.525, 7.195], [2.323, 1.757, 8.421], [9.343, 4.305, 10.897], [4.083, 5.732, 12.431], [0.829, 6.735, 10.233], [2.502, 4.258, 5.192], [5.231, 5.897, 5.414], [8.859, 7.892, 9.487], [7.783, 4.694, 11.213], [0.892, 1.212, 8.943], [1.892, 6.64, 8.984], [4.328, 8.701, 11.29], [8.592, 0.914, 17.033], [6.396, 6.218, 6.558], [3.65, 9.936, 14.17], [6.425, 4.864, 7.495], [9.197, 1.808, 7.584], [6.282, 3.738, 16.199], [5.918, 7.503, 7.414], [6.14, 3.351, 6.918], [2.119, 2.193, 6.869], [5.834, 2.175, 7.988], [3.032, 2.879, 9.395], [3.899, 4.96, 5.841], [2.974, 9.321, 10.755], [10.445, 3.09, 5.61], [4.702, 3.563, 6.169], [2.066, 9.757, 13.827], [0.126, 1.173, 12.29], [10.273, 5.508, 10.395], [1.543, 3.331, 11.322], [4.102, 7.357, 12.23], [3.145, 3.316, 10.969], [3.862, 2.429, 12.054], [9.23, 0.59, 10.077], [7.493, 2.953, 6.036], [3.321, 5.209, 13.764], [8.188, 7.514, 10.914], [10.445, 8.179, 9.946], [8.059, 9.902, 16.948], [9.209, 6.753, 8.402], [0.376, 6.528, 6.583], [5.028, 0.92, 8.652], [9.404, 9.488, 12.18], [9.854, 1.72, 9.066], [5.696, 10.062, 8.152], [9.309, 6.097, 6.953], [1.32, 4.409, 7.565], [1.307, 6.609, 16.468], [7.441, 10.057, 20.99], [5.795, 4.581, 18.934], [2.188, 2.322, 22.756], [5.692, 3.693, 21.281], [7.466, 2.01, 17.445], [7.767, 6.244, 18.201], [3.943, 6.276, 22.384], [2.048, 5.25, 17.001], [2.191, 3.692, 21.283], [4.952, 1.821, 16.272], [9.191, 8.943, 21.283], [4.35, 8.848, 15.186], [5.694, 5.131, 22.807], [7.636, 4.1, 17.857], [0.536, 2.791, 18.45], [7.44, 7.531, 20.799], [0.443, 6.278, 22.384], [0.438, 7.53, 20.799], [9.191, 7.573, 22.757], [0.926, 5.892, 14.977], [8.507, 8.005, 17.418], [5.693, 10.381, 22.806], [9.338, 6.006, 14.926], [2.344, 7.791, 16.578], [3.76, 3.55, 16.155], [6.32, 1.368, 14.936], [2.188, 7.571, 22.759], [9.477, 8.828, 19.019], [2.19, 8.942, 21.285], [7.443, 6.278, 22.383], [3.936, 7.53, 20.8], [5.915, 7.64, 16.98], [0.441, 1.029, 22.381], [0.441, 10.056, 20.993], [0.618, 9.92, 18.511], [4.099, 6.417, 18.221], [2.536, 9.25, 19.008], [1.127, 2.748, 16.533], [0.437, 2.28, 20.797], [10.257, 6.981, 16.848], [7.901, 1.19, 12.364], [7.593, 2.919, 14.952], [4.054, 8.482, 17.391], [9.191, 10.381, 22.807], [3.935, 2.28, 20.798], [3.784, 4.393, 18.085], [0.443, 4.807, 20.994], [2.192, 10.38, 22.807], [9.813, 1.081, 18.16], [5.689, 2.323, 22.752], [2.205, 3.786, 19.159], [2.187, 4.197, 15.137], [2.194, 5.13, 22.808], [3.942, 1.029, 22.382], [9.188, 2.323, 22.753], [3.942, 4.806, 20.993], [5.689, 7.572, 22.755], [9.192, 3.694, 21.281], [3.622, 0.921, 14.897], [7.442, 1.029, 22.38], [3.941, 10.056, 20.993], [5.468, 8.732, 19.183], [9.151, 1.463, 15.552], [5.691, 8.944, 21.282], [3.686, 0.745, 19.126], [7.437, 2.282, 20.796], [4.496, 2.379, 18.259], [5.96, 6.769, 18.937], [9.192, 5.131, 22.807], [9.293, 3.714, 18.998], [7.442, 4.808, 20.991], [4.375, 0.042, 17.368], [8.046, 7.331, 15.537], [0.911, 0.917, 15.216], [5.674, 1.282, 12.268], [9.798, 3.71, 12.367], [0.647, 9.88, 16.618], [1.231, 9.067, 11.903], [1.806, 1.162, 18.821], [6.026, 7.475, 14.644], [4.574, 9.785, 12.731], [9.474, 7.131, 13.232]]}, "structure_after_r2SCAN": {"cell_angstrom": [10.5, 10.5, 28.0], "elements": "Si O O Si Si O O O O Si O O O Si O Si O Si O O O O Si O Si Si Si Si O O Si O O O Si Si Si Si O O O O Si O O O Si O O O O O O O O Si O O O O O O O O O Si O Si O Si O Si O O O Hf O O Hf O Hf Hf Hf O O Hf Hf O Hf O O O Hf O Hf O O O O O Hf Hf O O Hf O Hf O O O O O O Hf Hf O O Hf O O O O O Hf O Hf O O O Hf O Hf O O O Hf Hf O O Hf O O O O O Sm Sm O O Sm O Sm O O", "tags": "0111101011101010110111000111001100110100100001010011111111011110001000012122112121212112222112111121222122111121111221221211222222122112121121211111111111", "positions_angstrom": [[6.169, 8.598, 8.573], [5.75, 5.831, 12.279], [9.638, 3.137, 9.791], [9.232, 0.726, 11.701], [7.02, 4.857, 12.351], [3.147, 6.063, 6.814], [3.68, 5.02, 10.847], [7.966, 6.501, 6.07], [5.399, 8.356, 10.049], [8.595, 8.26, 12.372], [6.604, 3.449, 12.972], [3.481, 0.656, 8.234], [7.919, 5.525, 13.516], [1.668, 5.991, 7.504], [7.25, 8.628, 13.11], [1.436, 3.488, 6.205], [9.065, 4.306, 15.662], [0.676, 2.877, 12.358], [7.749, 8.847, 8.764], [1.361, 2.893, 13.794], [5.337, 0.999, 10.22], [1.583, 6.855, 11.597], [9.06, 3.06, 6.55], [9.16, 4.525, 7.195], [2.323, 1.757, 8.421], [9.38, 4.337, 10.81], [4.089, 5.859, 12.167], [0.849, 6.735, 10.214], [2.502, 4.258, 5.192], [5.231, 5.897, 5.414], [8.878, 7.899, 9.482], [7.816, 4.7, 10.948], [0.892, 1.212, 8.943], [1.892, 6.64, 8.984], [4.296, 8.795, 11.189], [8.731, 0.888, 16.871], [6.396, 6.218, 6.558], [3.907, 9.951, 14.041], [6.425, 4.864, 7.495], [9.197, 1.808, 7.584], [6.628, 3.659, 15.836], [5.918, 7.503, 7.414], [6.14, 3.351, 6.918], [2.119, 2.193, 6.869], [5.834, 2.175, 7.988], [3.042, 2.917, 9.316], [3.899, 4.96, 5.841], [2.904, 9.368, 10.7], [10.445, 3.09, 5.61], [4.702, 3.563, 6.169], [2.293, 9.813, 13.872], [0.238, 1.302, 12.159], [10.274, 5.541, 10.321], [1.545, 3.513, 11.208], [4.016, 7.481, 12.154], [3.138, 3.474, 10.836], [3.876, 2.656, 11.964], [9.128, 0.676, 10.078], [7.493, 2.953, 6.036], [3.559, 5.244, 13.563], [8.227, 7.57, 10.932], [10.466, 8.175, 9.96], [8.194, 9.882, 16.815], [9.209, 6.753, 8.402], [0.376, 6.528, 6.583], [5.028, 0.92, 8.652], [9.445, 9.674, 12.121], [9.854, 1.72, 9.066], [5.696, 10.062, 8.152], [9.309, 6.097, 6.953], [1.32, 4.409, 7.565], [1.579, 6.58, 16.166], [7.724, 10.014, 20.686], [6.116, 4.573, 18.549], [2.471, 2.279, 22.452], [5.975, 3.65, 20.977], [7.618, 1.975, 17.32], [8.077, 6.262, 17.85], [4.226, 6.234, 22.08], [2.345, 5.244, 16.712], [2.474, 3.649, 20.979], [5.329, 1.872, 16.076], [9.474, 8.9, 20.979], [4.6, 8.847, 15.004], [5.977, 5.088, 22.503], [7.91, 4.115, 17.46], [0.792, 2.777, 18.218], [7.723, 7.488, 20.495], [0.726, 6.235, 22.08], [0.722, 7.487, 20.495], [9.474, 7.53, 22.452], [1.187, 5.883, 14.68], [8.92, 8.034, 17.137], [5.976, 10.339, 22.502], [9.576, 6.049, 14.621], [2.586, 7.784, 16.298], [4.081, 3.564, 15.897], [6.662, 1.331, 14.703], [2.471, 7.529, 22.454], [9.735, 8.818, 18.831], [2.474, 8.899, 20.981], [7.726, 6.235, 22.079], [4.219, 7.487, 20.496], [6.076, 7.493, 16.696], [0.724, 0.986, 22.077], [0.724, 10.013, 20.689], [0.851, 9.889, 18.296], [4.328, 6.399, 18.022], [2.787, 9.223, 18.721], [1.409, 2.763, 16.328], [0.72, 2.237, 20.493], [10.536, 6.848, 16.599], [8.126, 1.52, 12.483], [7.913, 2.802, 14.48], [4.303, 8.452, 17.135], [9.474, 10.338, 22.503], [4.218, 2.237, 20.493], [4.037, 4.406, 17.831], [0.726, 4.764, 20.69], [2.475, 10.338, 22.503], [10.058, 1.067, 17.883], [5.972, 2.28, 22.448], [2.457, 3.766, 18.88], [2.47, 4.182, 14.907], [2.477, 5.087, 22.504], [4.225, 0.986, 22.078], [9.472, 2.28, 22.448], [4.225, 4.763, 20.689], [5.972, 7.53, 22.451], [9.475, 3.651, 20.977], [4.094, 0.992, 14.569], [7.725, 0.986, 22.076], [4.224, 10.013, 20.689], [5.75, 8.7, 18.878], [9.31, 1.406, 15.374], [5.974, 8.901, 20.978], [3.946, 0.733, 18.83], [7.72, 2.239, 20.492], [4.753, 2.393, 18.021], [6.261, 6.746, 18.612], [9.476, 5.089, 22.503], [9.545, 3.719, 18.639], [7.725, 4.766, 20.687], [4.628, 0.047, 17.096], [8.344, 7.368, 15.326], [1.027, 0.881, 15.128], [5.668, 1.428, 12.295], [9.825, 3.82, 12.35], [0.558, 9.612, 16.43], [1.25, 8.933, 12.073], [2.066, 1.117, 18.464], [6.235, 7.267, 14.422], [4.675, 9.81, 12.546], [9.8, 7.438, 13.085]]}, "notes_on_the_results": {"known_limit": "Where our DFT code holds a lanthanide's 4f shell in the core, it uses pslibrary's PAW files with an added f projector. That projector was set by agreement with VASP, so a repeat in VASP isn't wholly independent. "}, "run_times": ["melt and quench of 2 cells with the learned potential PET-MAD, 64 runs (154 atoms): 2,962 to 6,970 s each on 4 vCPUs (AMD EPYC).", "r²SCAN relaxation in our DFT code, 128 runs (154 atoms): 125 to 928 s each on 16 vCPUs (AMD EPYC, Intel Xeon).", "HSE06 single point in our DFT code, 4 runs (154 atoms): 391 to 704 s each on 16 vCPUs (AMD EPYC, Intel Xeon)."]}